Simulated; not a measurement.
{"formula": "BaP10", "space_group": "Cmc2_1", "property": "point defect", "of": {"defect": "O on P's site", "site": ["P", "4a", 0, 0.1879, 0.5779]}, "method": {"name": "DD-RSH-CAM supercell at one k-point, with the atoms held where r²SCAN left them after a search in PBEsol, and corrected for its size", "program": "VASP 6.6.1, with our DFT code for the band gap and the permittivities, and pydefect 0.10.1 for the correction", "known_error": "Seventeen donors' levels were 0.19 eV from measured ones on average, but the six deeper than 0.1 eV were 0.4 off and the worst 1.7."}, "notes": ["Only the nearest neighbours are listed, so longer bonds may be left out.", "The remaining notes are on the crystal's structure and ground state.", "The gap in r²SCAN is typically 20 to 30% too narrow, by our tests."], "caution": "Some of these results are doubtful; see the notes after them.", "structure": {"cell": {"a": 6.485, "b": 12.864, "c": 12.119}, "sites": [["Ba", "4a", 0, 0.1868, 0], ["P", "4a", 0, 0.0682, 0.4482], ["P", "4a", 0, 0.0907, 0.726], ["P", "4a", 0, 0.1879, 0.5779], ["P", "4a", 0, 0.3901, 0.4005], ["P", "4a", 0, 0.4087, 0.2234], ["P", "4a", 0, 0.4471, 0.9404], ["P", "8b", 0.2453, 0.3746, 0.8409], ["P", "8b", 0.2496, 0.0228, 0.1906]], "relaxed_in": "r²SCAN", "starting_structure": "a calculated one from the Materials Project"}, "values": {"host_band_gap_eV": 2.04, "stable_charges": [1, -1], "transition_levels": [{"charges": "+1/-1", "above_valence_band_eV": 1.19, "below_conduction_band_eV": 0.85}]}, "ground_state": {"method": "r²SCAN", "program": "our DFT code", "energy_above_hull_meV_per_atom": 0, "magnetic_order": "none"}, "notes_on_the_results": {"notes": ["Charges from +1 to −1 were calculated, in a supercell of 66 atoms whose images lie 11.7 Å apart. There, at one mean-value k-point, away from Γ, VASP relaxed 13 defect structures with PBEsol, and then, with r²SCAN, the best at each charge that the defect held. A relaxation stops, often at its first step in the second functional, once it is predicted to gain under 4 meV more in the first or 8 meV in the second, and that gain is counted. One that runs out of steps may have up to 50 meV left. The size correction (after Kumagai and Oba) uses a static permittivity of 10.1 to 14.3 by axis. Of three sites it is on the one that is lowest at a charge of +1, by 1.58 and 1.84 eV in PBEsol. Its other charges were started only there, and on another site its levels may differ. Of the eight sites that P has, only three were calculated.", "VASP then ran DD-RSH-CAM on three of the defect's structures and on the perfect cell, with the atoms held. Those are the states that were stable in r²SCAN or might become so, and the hybrid hasn't tested any other charge. The valence-band top is the perfect cell's highest level, moved by r²SCAN's step from its k-point to the true top, and the gap of 2.0 eV is DD-RSH-CAM's by our DFT code. DD-RSH-CAM's share of exact exchange falls from 100% at short range to 12% at long range, which is the inverse of the crystal's electronic permittivity, and is half way between at 0.4 Å.", "As the Fermi level rises through the gap, the defect's charge goes from +1 to −1. (+1/−1) lies 1.19 eV above the valence-band top and 0.85 eV below the conduction-band bottom. It takes more than one electron at once (negative U), and there the charge 0 lies 0.35 eV higher.", "Counting from the valence-band top, the study from r²SCAN's energies, in HSE06's gap of 1.9 eV, has (+1/−1) at 1.06 eV. That puts (+1/−1) 0.88 eV below HSE06's conduction-band bottom.", "At a charge of +1, it has 2 P at 1.68 Å, where P had 2 P at 2.19 Å, and lies 0.8 Å off the site. At a charge of −1, it has 1 P at 1.54 Å, where P had 2 P at 2.19 Å (of which 1 P is now 3.26 Å away), and lies 1.0 Å off the site.", "At a charge of 0, DD-RSH-CAM leaves a force of 1.2 eV/Å, net of any in the perfect cell, on an atom of a localised state that misses being stable by 0.35 eV, so that state might gain up to some tenths of an eV by relaxing."]}, "run_times": {"this_property": ["Our DFT code, r²SCAN DFPT permittivity and Born charges with their ground state (22 atoms, 48 k-points, further k-points of its own for the field's response): 2.0 min on 16 vCPUs (AMD EPYC).", "Our DFT code, RPA@r²SCAN dielectric matrix at one q-point with its ground state (22 atoms, 3 k-points, 2,109 empty bands, 100 eV screening cutoff): 4.4 min on 16 vCPUs (AMD EPYC).", "Our DFT code, DD-RSH-CAM single point (22 atoms, 75 k-points): 4.1 min on 32 vCPUs (AMD EPYC).", "Our DFT code, DD-RSH-CAM's screened stand-in single point with band energies (22 atoms, 75 k-points, bands at 5 k-points): 6.5 min on 32 vCPUs (AMD EPYC).", "Our DFT code, r²SCAN single point (22 atoms, 24 k-points): 17 s on 4 vCPUs (Intel Xeon 6975P-C).", "Our DFT code, HSE06 single point with band energies (22 atoms, 75 k-points, bands at 5 k-points): 7.6 min on 32 vCPUs (Intel Xeon).", "Our DFT code, r²SCAN single point with band energies (22 atoms, 75 k-points, bands at 4 k-points): 14 s on 4 vCPUs (AMD EPYC 9R45).", "Our DFT code, r²SCAN DFPT Γ-point phonons, permittivity and Born charges with their ground state (22 atoms, 48 k-points, further k-points of its own for the field's response): 2.4 min on 16 vCPUs (AMD EPYC).", "pydefect, finite-size charge corrections, 14 runs: 2 to 3 s each on 4 vCPUs, summing to 37 s.", "Its runs, timed or not, include those on the perfect crystal, and the semilocal search for the defect's structures."]}}